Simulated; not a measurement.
{"formula": "Mg4Pt5Al", "space_group": "P4/mmm", "property": "plasma frequency and Fermi velocity", "method": {"name": "r²SCAN", "program": "The DFT code and BoltzTraP2 26.3.1", "known_error": "In our tests on 28 metals, its plasma frequencies missed the measured ones by 13% in the median and were mostly too high, most of all in the magnets Fe and FeSn, at 1.7 and 2.6 times the measured."}, "notes": ["BoltzTraP2 interpolated the bands from 867 irreducible k-points. The sums over the Fermi surface are at 300 K, without spin–orbit coupling. The plasma frequency is Drude's, unscreened. All electrons are taken to have one mean free path λ, which isn't calculated. Correlations that make electrons heavier are left out."], "structure": {"cell": {"a": 2.951, "c": 17.533}, "sites": [["Mg", "2g", 0, 0, 0.1008], ["Mg", "2g", 0, 0, 0.3021], ["Pt", "1c", 0.5, 0.5, 0], ["Pt", "2h", 0.5, 0.5, 0.2016], ["Pt", "2h", 0.5, 0.5, 0.411], ["Al", "1b", 0, 0, 0.5]], "relaxed_in": "r²SCAN", "starting_structure": "a calculated one from the Open Quantum Materials Database"}, "values": {"plasma_frequency_eV": 5.86, "rms_fermi_velocity_1e5_m_per_s": 8.41, "resistivity_times_mean_free_path_1e-16_ohm_m2": 14.0, "lowest_plasma_frequency_eV": 5.82, "highest_plasma_frequency_eV": 5.92, "resistivity_times_mean_free_path_along_best_axis_1e-16_ohm_m2": 13.6, "resistivity_times_mean_free_path_along_worst_axis_1e-16_ohm_m2": 15.0}, "ground_state": {"method": "r²SCAN", "program": "dft", "energy_above_hull_meV_per_atom": 8, "magnetic_order": "none"}, "notes_on_the_results": {"notes": ["The plasma frequency is 5.82 eV in the ab plane and 5.92 along c, with a root mean square of 5.86. On their own k-mesh, these sums have 0.28 states per eV and atom at the Fermi level.", "The resistivity times λ is 13.6 × 10⁻¹⁶ Ω m² in the ab plane and 15.0 along c, with a harmonic mean of 14.0."]}, "run_times": {"this_property": ["r²SCAN single point with band energies (10 atoms, 507 k-points, bands at 63 k-points): 16 s on 4 vCPUs (AMD EPYC).", "r²SCAN single point with band energies, 6 runs (10 atoms, 507 k-points): from 11 s (bands at 156 k-points) to 20 s (bands at 867 k-points) on 16 vCPUs (AMD EPYC), summing to 83 s.", "BoltzTraP2, band interpolation and Boltzmann transport, 4 runs (10 atoms): from 12 s (10 bands, 364 irreducible k-points) to 23 s (10 bands, 867 irreducible k-points) on 4 vCPUs (AMD EPYC), summing to 71 s.", "Together these used 28 vCPU-minutes."]}}